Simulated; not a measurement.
{"formula": "Tl2SrMnCl6", "space_group": "R-3", "property": "magnetocrystalline anisotropy and orbital moments", "method": {"name": "r²SCAN with spin–orbit coupling, in the projected form, by second variation", "program": "dft", "known_error": "On insulators with first-row d³ or high-spin d⁵ ions in our tests, it missed the measured anisotropy by up to 0.35 meV per magnetic atom. On eight of those in the DFT code, second variation missed by up to 0.13 meV, which was half of that crystal's measured value, and gave the wrong sign for one with a tiny anisotropy. r²SCAN has no unique form for spins that can tilt. On 60 random magnets with small cells, in the DFT code but with older PAW data and coarser k-meshes, the spin–orbit part in its multicollinear form, which we trust less, differed from the projected form's by a median of 21%, and had the other sign for 6. In the projected form, second variation came within 10% of self-consistent runs for 56 of the 58 of those that had both."}, "notes": ["In the calculated order, spins are opposed in all of the Mn–Mn pairs at 7.24 Å and in none at 7.55 Å. The real crystal's pattern can be another.", "Spin–orbit coupling is added to the collinear state by second variation. In r²SCAN the spin moments within atomic spheres are Mn ±4.45 μB. This calculation leaves out the U, so its moments and gap differ from the ground state's. Without spin–orbit coupling, and on a rough k-mesh, the gap is about 3.7 eV.", "With so heavy an element, second variation can be a third off a self-consistent result.", "The anisotropy is for 0 K, and includes the dipolar energy. We haven't tested the orbital moments against measurements.", "The remaining notes are on the crystal's structure and ground state.", "In our tests on five chlorides and bromides, the gap in r²SCAN with a U was up to 1.5 eV too narrow.", "With spin–orbit coupling a gap in r²SCAN+U+rVV10 is usually too narrow, so it needn't be nearer the real one than the gap without.", "r²SCAN+U+rVV10 can choose the wrong magnetic order, or give one to a crystal that really has none."], "caution": "Some of these results are doubtful; see the notes after them.", "values": {"anisotropy_constant_MJ_per_m3": -0.026, "anisotropy_energy_meV_per_magnetic_atom": -0.047, "easy_plane_at_right_angles_to": "c", "direction_is_clear_of_the_known_error": false, "orbital_moments_μB": {"spins along c": {"Mn": 0.004}, "spins along a": {"Mn": 0.004}}}, "structure": {"cell": {"a": 7.548, "c": 17.329}, "sites": [["Tl", "6c", 0, 0, 0.2658], ["Sr", "3a", 0, 0, 0], ["Mn", "3b", 0, 0, 0.5], ["Cl", "18f", 0.0299, 0.4347, 0.25]], "relaxed_in": "r²SCAN+U+rVV10 (U = 1.7 eV on Mn)", "starting_structure": "a calculated one from the Alexandria database"}, "ground_state": {"method": "r²SCAN+U+rVV10", "program": "dft", "energy_above_hull_meV_per_atom": 46, "magnetic_order": "antiferromagnetic"}, "notes_on_the_results": {"notes": ["The spins come out lying in the plane at right angles to c. Along c they cost 0.047 meV per magnetic atom more, so K = −0.0264 MJ/m³. K is less than semilocal functionals usually miss by in an insulator, so which direction is easier isn't settled.", "In meV per magnetic atom, the energy along a less that along c is made of −0.0240 from spin–orbit coupling in second variation and −0.0229 from the dipolar fields between the atoms (without a sample's shape). Half the change in each element's spin–orbit energy is Tl −0.0101, Sr −0.0008, Mn −0.0136, Cl +0.0002. That splits what two elements cause together equally between them, and would add up to the first part if second order were exact.", "Orbital moments are means over a site's atoms, projected on orthogonalised (Löwdin) atomic orbitals, in second variation, and positive where parallel to the atom's spin.", "The dipolar part is summed over the spin density of the run without spin–orbit coupling. It leaves out each atom's field on itself, taking an atom to be all the points that lie nearest to it. With touching spheres as the atoms, it would be −0.0225 meV per magnetic atom, in place of −0.0229.", "In its projected form, r²SCAN sees the spin density only along the direction that is being tested, so a tilt of the spins away from that direction has no exchange field.", "The finest k-mesh has 200 points, with a smearing of 0.05 eV. The directions are compared by their free energies at that smearing. The PAW data and the cutoff, of 528 eV, are the defaults of the DFT code.", "The remaining notes are on the crystal's structure and ground state.", "The spins lie 7.2 Å or more apart and hardly couple, so they would be paramagnetic at all but the lowest temperatures."]}, "run_times": {"this_property": ["r²SCAN single point (20 atoms, 25 k-points, spin-polarised): 51 s on 8 vCPUs (Intel Xeon).", "NumPy and SciPy, dipolar sum over the spin density: 26 s on 8 vCPUs (Intel Xeon).", "r²SCAN single point with force-theorem magnetic anisotropy, continued from the converged state, 2 runs (20 atoms, 25 k-points, spin-polarised): 42 s and 2.2 min (200-point k-mesh for the non-self-consistent bands) on 8 vCPUs (Intel Xeon).", "Together these used 34 vCPU-minutes."]}}